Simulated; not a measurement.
{"formula": "Ba4ScU3O12", "space_group": "C2/m", "property": "refractive index and optical absorption", "method": {"name": "r²SCAN+U by independent particles, moved to HSE06's gap, without excitons, local fields, phonons or spin–orbit coupling", "program": "dft", "known_error": "We have no test on magnets, and in our tests on 54 other crystals with direct gaps over 1.2 eV, it missed the refractive index measured below the gap by 3% on average."}, "notes": ["In a magnet one shift for all transitions is crude, and those within an ion's own shell, which colour many such crystals, are missing. With uranium, spin–orbit coupling could lower the edge by anything from almost nothing to about 1.2 eV, and no value from this spectrum is corrected for that. If p, d or f levels of uranium form a band edge, spin–orbit coupling mixes them, which can brighten a weak or forbidden transition, though not one that parity forbids, and can shrink the spread between polarisations. r²SCAN+U misplaces the f levels of uranium, so the transitions from or to them are unreliable.", "Spin–orbit coupling, which is left out, splits a partly filled f shell, and may change the gap and this spectrum markedly.", "The onsets share the error of HSE06's gap. We have no test on such magnets, and in our tests on four magnetic dioxides of actinides HSE06 missed the measured gap by 0.3 eV on average.", "Coordinates of k are in the reciprocal axes of the conventional cell.", "The remaining notes are on the crystal's structure and ground state.", "The ground state's moments on uranium are the spins alone, without the orbital moments that spin–orbit coupling brings. The real moments on uranium, and their order, may be quite different, or they may vanish.", "In our tests on UO₂, CeO₂ and CeF₃, the gap in r²SCAN+U was about 1 to 3 eV too narrow (against the measured gaps in Chen and Kaltsoyannis, J. Phys. Chem. C 126, 11426, 2022; Lukens et al., Chemical Science, 2023; and Itoh et al., Journal of Luminescence, 2009).", "With spin–orbit coupling a gap in r²SCAN+U is usually too narrow, so it needn't be nearer the real one than the gap without.", "r²SCAN+U can choose the wrong magnetic order, or give one to a crystal that really has none.", "With a U, an order of the f orbitals can distort a crystal far more than it really does."], "caution": "The crystal's structure or ground state is in some doubt; see the notes after the results.", "values": {"refractive_index_at_long_wavelengths": 2.1, "electronic_permittivity": 4.43, "refractive_index_at_589_nm": 2.42, "refractive_index_at_589_nm_by_polarisation": {"at 8° from a": 2.25, "along b": 2.26, "nearly perpendicular to the ab plane": 2.73}, "birefringence_at_long_wavelengths": 0.046, "birefringence_at_589_nm": 0.473, "abbe_number": null, "onset_of_direct_absorption_at_1_per_μm_eV": 2.05, "onset_above_band_gap_eV": 0.33, "onset_of_direct_absorption_at_10_per_μm_eV": 5.24, "direct_absorption_at_589_nm_per_μm": 3.1, "efficiency_of_an_ideal_solar_cell_0.5_μm_thick_by_direct_absorption_percent": 18.0}, "structure": {"cell": {"a": 12.382, "b": 12.275, "c": 8.654, "beta": 90.15}, "sites": [["Ba", "4i", 0.2479, 0, 0.2459], ["Ba", "4i", 0.2518, 0, 0.7495], ["Ba", "8j", 0.004, 0.25, 0.2484], ["Sc", "2a", 0, 0, 0], ["Sc", "2d", 0, 0.5, 0.5], ["U", "2b", 0, 0.5, 0], ["U", "2c", 0, 0, 0.5], ["U", "4e", 0.25, 0.25, 0], ["U", "4f", 0.25, 0.25, 0.5], ["O", "4i", 0.0315, 0, 0.7493], ["O", "4i", 0.4673, 0, 0.2572], ["O", "8j", 0.123, 0.1234, 0.034], ["O", "8j", 0.1258, 0.374, 0.4664], ["O", "8j", 0.1275, 0.3753, 0.0416], ["O", "8j", 0.1294, 0.1271, 0.4546], ["O", "8j", 0.2116, 0.2461, 0.74]], "relaxed_in": "r²SCAN+U (U = 1 eV on uranium)", "starting_structure": "a calculated one from the Alexandria database"}, "ground_state": {"method": "r²SCAN+U", "program": "dft", "energy_above_hull_meV_per_atom": 26, "magnetic_order": "ferromagnetic", "kind_of_order_is_decided_in_this_method": false}, "notes_on_the_results": {"notes": ["Every transition is moved up by 0.86 eV, which makes the least direct gap 1.92 eV, as in HSE06. The band gap in HSE06 is 1.72 eV, and without phonons nothing is absorbed between the two. The calculated cell is nearly 4 copies of a smaller one, whose bands it folds together, so the least direct gap here may be an indirect gap of that smaller cell. The spectrum's run in the DFT code moved the transitions up by 0.83 eV, and our own script moved them from there to HSE06's direct gap, keeping their dipoles and finding the change in ε₁ by the Kramers–Kronig relation.", "The transition across r²SCAN+U's least direct gap, at the zone-boundary point k = (1, 0, 0) in this cell's folded zone, is forbidden or nearly so: its Kane energy 2|p|²/m is under 0.01 eV. No transition at that point up to 3.0 eV higher has a mean Kane energy of 1 eV.", "Some polarisation reaches 1 per μm at 2.00 eV, and at 2.16 eV all of them do, a spread of 0.17 eV. The first polarisation lies at 3° from c and the last along b, 90° apart.", "Up to 9 eV, the mean ε₂, smoothed by 0.1 eV, has peaks of 1.3 at 2.3 eV, 0.90 at 2.7 eV and 7.0 at 8.7 eV.", "Light of 589 nm lies above the direct gap, so the index there is the real part of a complex one, which we haven't tested and which can change fast with the wavelength. The mean index doesn't rise from 656 nm to 486, where it is 2.25 and 2.12, so it has no Abbe number.", "The mean indices, the absorption, its onsets and the efficiency are from n and k averaged over the three principal polarisations, whose permittivities are the eigenvalues of the complex tensor. The electronic permittivity is the mean of those eigenvalues in the static limit, and so needn't be the mean index squared. At 589 nm the three polarisations have indices of 2.25, 2.26 and 2.73, and coefficients 4πk/λ of 0.60, 0.65 and 8.1 per μm. The onsets that are given for single polarisations are for linear ones, which needn't be these. Where the polarisations differ much, a real film or powder can be far from their mean, depending on its grains' size and orientation.", "Sunlight (AM1.5G) offers 21.8 mA/cm² above the band gap of 1.72 eV, of which a film 500 nm thick on a mirror, with no reflection at its front, absorbs 13.9 by direct transitions. With only the radiative loss of a perfect absorber with that gap, a film's efficiency would be 18.0%.", "The HSE06 gap to which the spectrum is moved is itself unsure. Another state of the electrons lies only 0.8 meV per atom above the one that is taken, and has a gap of about 1.8 eV, so the shift hangs on a very small difference in energy.", "The remaining notes are on the crystal's structure and ground state.", "The crystal's relaxation began in space group Im-3m with 20 atoms in the primitive cell, and didn't keep that symmetry.", "The ground state's band edges weren't searched for again with spin–orbit coupling, so its gap with that may be too wide."]}, "run_times": {"this_property": ["HSE06 single point with band energies, 2 runs (40 atoms, 18 k-points, bands at 4 k-points, spin-polarised): 33 min each on 32 vCPUs (Intel Xeon).", "PBEsol+U single point, 2 runs (40 atoms, 4 k-points, spin-polarised): 75 s to 13 min each on 4 vCPUs (Intel Xeon).", "PBEsol+U search for the lowest filling of the orbitals (40 atoms, 4 k-points, spin-polarised, light settings): 12 min on 16 vCPUs (Intel Xeon).", "r²SCAN+U single point with independent-particle optics, 2 runs (40 atoms, 54 k-points, spin-polarised): 4.8 min (1 k-point for the optics, 175 empty bands) and 66 min (255 empty bands, k·p interpolation between the k-points) on 16 vCPUs (AMD EPYC).", "Together these used 58 vCPU-hours.", "Of these, the runs added for a hybrid functional (methods run: HSE06, PBEsol+U) used 39 vCPU-hours.", "Of these, the runs added for an absorption spectrum (methods run: r²SCAN+U) used 19 vCPU-hours.", "A calculation may also rest on runs that weren't added for it."]}}